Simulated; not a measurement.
{"material": "amorphous BTaO₄ on monolayer WS₂", "family": "amorphous insulators on monolayer channels", "design": {"channel": "WS2", "host": "Ta", "guest": "B", "share": 0.5, "nitrogen": 0}, "what": "one periodic stack of amorphous BTaO₄ and monolayer WS₂, with two interfaces", "formula": "Ta20W12B20H8O84S24", "method": "A stack is periodic, with one perfect trigonal prismatic sheet of 12 formula units between the two faces of a film of the insulator. The film was melted and quenched alone by the learned potential PET-MAD, with every mass set to 25 u, and four hydrogens on each face, which extra anions balance (two H₂O in an oxide). Restraints kept it within 21 Å, the anions apart, and each hydrogen on an anion near its face. That potential, with D3's dispersion, laid the sheet on the film and set the stack's height. Then r²SCAN+rVV10 relaxed its atoms for up to about eight steps at Γ, and r²SCAN at one other k-point lined up the sheet and the film's middle by the potentials at their atoms. The insulator's edges are medians over 6 cells of the glass alone, which PET-MAD quenched and r²SCAN relaxed. They are from PBE0 with 1/ε∞ of exact exchange, in one snapshot of PET-MAD's zero-point and 300 K vibrations. The sheet is cut from the 2H crystal, as r²SCAN+rVV10 relaxes that. Its edges are the free sheet's in HSE06, each moved as spin–orbit coupling moves r²SCAN's. The code is our DFT code, but for the crystal, the spin–orbit shifts and the glass's ε∞, which are VASP's.", "check_against_measurements": {"summary": "This method failed its check, against 20 barriers for holes by photoemission on MoS₂ and WS₂ of one or more layers. A change of insulator was 1.31 eV off (root mean square), where 0.5 was allowed and predicting no change gives 1.28. The values were 1.0 eV off, and the worst, one each of TiO₂ and ZnO, 2.5 eV. Three changes of channel on silica were 0.95 eV off, against 0.57. Six conduction edges by internal photoemission were from 0.4 eV too low to 1.4 eV too high. These figures are from before hydrogen was tethered to the anions in the melt. The channel's gap, which the barrier for electrons subtracts, is unchecked, as are the density, the permittivity and the bonds.", "properties": {}}, "caveats": ["The barriers rest on the dipoles of the film's faces, which the potential and the assumed amount of hydrogen set, and the standard errors leave that out. The potential feels no long-range field, and nothing keeps a film unpolarised. So a stack's barriers are for the film's middle, between faces whose own can differ by 2 eV. An insulator that is grown on a sheet may meet it quite differently, and its screening of the sheet's gap isn't included.", "A stack has a gap if r²SCAN gives it over 0.3 eV at its one k-point. The others are averaged in, and the mean is unsound if they are the majority.", "By our own rule, a cell is partly crystallised if its cations' strongest Bragg peak is over half a perfect crystal's. Glassy ones have 0.15 to 0.4 of it, and some lie between.", "The hybrid's gaps of these glasses can miss those of real films by about 2 eV either way. Silica's is 9.9 eV against a measured 8.9 (Afanas'ev and Stesmans, 2000).", "The quick quench leaves defects in some films, such as molecules of water, or silicon with under four anions."], "this_stack": {"electron_barrier_ev": 0.99, "hole_barrier_ev": 3.444, "r2scan_gap_at_one_k_point_ev": 1.711}, "mean_of_all_stacks": {"electron_barrier_ev": 1.041, "hole_barrier_ev": 3.39, "percent_with_a_gap": 100.0}, "partly_crystallised": false, "strongest_bragg_peak_of_the_cations": 0.176, "closest_pair_across_without_hydrogen": {"atoms": "S–O", "angstrom": 2.88}, "hydrogens_on_no_anion": 0, "oxygens_with_two_or_more_hydrogens": 1, "quench_ps": 14.4, "structure_from_learned_potential": {"lattice_angstrom": [[10.97, 0.0, 0.0], [-5.485, 9.5, 0.0], [0.0, 0.0, 27.039]], "sites_fractional": [["W", 0.1694, 0.6559, 0.0562], ["S", 0.8363, 0.3235, 0.9976], ["S", 0.8352, 0.3219, 0.1133], ["W", 0.3363, 0.9902, 0.056], ["S", 0.0033, 0.6574, 0.9988], ["S", 0.0028, 0.6559, 0.1142], ["W", 0.1697, 0.157, 0.0558], ["S", 0.8385, 0.8231, 0.9995], ["S", 0.8358, 0.8238, 0.1146], ["W", 0.3352, 0.4884, 0.056], ["S", 0.0023, 0.1557, 0.9977], ["S", 0.0031, 0.1572, 0.1137], ["W", 0.501, 0.8212, 0.0563], ["S", 0.1698, 0.4904, 0.9979], ["S", 0.169, 0.4892, 0.1138], ["W", 0.5026, 0.3233, 0.0553], ["S", 0.1692, 0.9892, 0.9984], ["S", 0.1712, 0.9916, 0.114], ["W", 0.6699, 0.6563, 0.0564], ["S", 0.3358, 0.3232, 0.9975], ["S", 0.3366, 0.3229, 0.1135], ["W", 0.8374, 0.9897, 0.0562], ["S", 0.5023, 0.6555, 0.9989], ["S", 0.5021, 0.6558, 0.1139], ["W", 0.6693, 0.1569, 0.055], ["S", 0.3354, 0.8227, 0.9985], ["S", 0.3361, 0.8236, 0.1138], ["W", 0.8359, 0.4894, 0.056], ["S", 0.5021, 0.1558, 0.9974], ["S", 0.504, 0.1575, 0.1128], ["W", 0.0037, 0.8238, 0.0571], ["S", 0.6703, 0.4912, 0.998], ["S", 0.6689, 0.4891, 0.1137], ["W", 0.0028, 0.3229, 0.0556], ["S", 0.6681, 0.9859, 0.9989], ["S", 0.6688, 0.9904, 0.1132], ["O", 0.2987, 0.5002, 0.6897], ["B", 0.8604, 0.8827, 0.261], ["B", 0.7478, 0.8329, 0.4185], ["O", 0.0259, 0.4162, 0.4632], ["O", 0.7129, 0.2644, 0.2854], ["Ta", 0.315, 0.0148, 0.4565], ["O", 0.9489, 0.0837, 0.859], ["O", 0.654, 0.6421, 0.7101], ["O", 0.3892, 0.0066, 0.2129], ["O", 0.7358, 0.2559, 0.8011], ["Ta", 0.8459, 0.4126, 0.3246], ["O", 0.8465, 0.1015, 0.764], ["O", 0.4763, 0.8179, 0.3731], ["O", 0.8579, 0.8236, 0.4363], ["O", 0.3994, 0.0408, 0.6918], ["O", 0.7361, 0.1569, 0.478], ["O", 0.1141, 0.0631, 0.6785], ["O", 0.7336, 0.1155, 0.8971], ["Ta", 0.5777, 0.4428, 0.7085], ["O", 0.4882, 0.7404, 0.5232], ["O", 0.0985, 0.1196, 0.7705], ["O", 0.6402, 0.7527, 0.606], ["Ta", 0.5726, 0.7723, 0.3205], ["O", 0.7222, 0.8361, 0.2735], ["Ta", 0.125, 0.1365, 0.2749], ["O", 0.9244, 0.589, 0.2878], ["B", 0.0789, 0.7867, 0.5178], ["O", 0.2027, 0.4075, 0.3817], ["O", 0.1203, 0.4225, 0.6262], ["B", 0.3978, 0.9187, 0.6852], ["O", 0.9099, 0.7895, 0.2646], ["Ta", 0.8168, 0.1533, 0.8315], ["B", 0.2953, 0.0067, 0.2452], ["O", 0.426, 0.495, 0.5375], ["O", 0.828, 0.4319, 0.5228], ["O", 0.7285, 0.6259, 0.823], ["B", 0.7495, 0.3198, 0.7573], ["O", 0.8259, 0.7479, 0.6477], ["O", 0.3559, 0.6022, 0.8181], ["O", 0.5356, 0.4979, 0.8787], ["O", 0.421, 0.5918, 0.3083], ["Ta", 0.942, 0.3333, 0.6633], ["O", 0.1896, 0.3318, 0.2711], ["O", 0.2669, 0.3009, 0.8674], ["O", 0.7193, 0.432, 0.4396], ["O", 0.5301, 0.4382, 0.401], ["B", 0.6613, 0.4515, 0.3977], ["O", 0.299, 0.5471, 0.4812], ["O", 0.352, 0.6181, 0.6147], ["B", 0.4078, 0.5967, 0.514], ["O", 0.9458, 0.0163, 0.2419], ["O", 0.2608, 0.4025, 0.7705], ["B", 0.9481, 0.7216, 0.2983], ["O", 0.2691, 0.9378, 0.2904], ["B", 0.1656, 0.6759, 0.6979], ["O", 0.8487, 0.338, 0.3874], ["O", 0.0772, 0.3085, 0.7138], ["B", 0.3783, 0.5075, 0.7954], ["O", 0.012, 0.0259, 0.3306], ["O", 0.3049, 0.9363, 0.3836], ["O", 0.0061, 0.3216, 0.8273], ["O", 0.7001, 0.7818, 0.907], ["O", 0.166, 0.6577, 0.2247], ["Ta", 0.6316, 0.9082, 0.8916], ["O", 0.3119, 0.2484, 0.6049], ["Ta", 0.1694, 0.3696, 0.4518], ["O", 0.9822, 0.988, 0.5051], ["O", 0.447, 0.809, 0.8977], ["Ta", 0.2092, 0.4732, 0.3183], ["Ta", 0.15, 0.9808, 0.357], ["O", 0.6637, 0.9455, 0.8251], ["O", 0.9497, 0.7591, 0.5013], ["O", 0.8429, 0.8802, 0.7184], ["B", 0.4344, 0.3216, 0.4266], ["B", 0.7354, 0.7076, 0.6085], ["Ta", 0.349, 0.8417, 0.3326], ["O", 0.2744, 0.796, 0.7045], ["O", 0.6953, 0.7819, 0.3726], ["O", 0.0202, 0.787, 0.3407], ["B", 0.0471, 0.1249, 0.4906], ["O", 0.2236, 0.0755, 0.2327], ["Ta", 0.7265, 0.437, 0.5789], ["Ta", 0.9608, 0.0802, 0.7201], ["O", 0.3106, 0.1121, 0.5133], ["Ta", 0.61, 0.9589, 0.4942], ["O", 0.3469, 0.8422, 0.5779], ["Ta", 0.4959, 0.8056, 0.5994], ["O", 0.4602, 0.9676, 0.4689], ["O", 0.7454, 0.6172, 0.5749], ["O", 0.6729, 0.3892, 0.7511], ["O", 0.8282, 0.3208, 0.7186], ["O", 0.8313, 0.3681, 0.6167], ["O", 0.1043, 0.7742, 0.566], ["O", 0.4399, 0.2007, 0.4265], ["O", 0.2162, 0.6539, 0.3268], ["B", 0.9303, 0.8603, 0.4802], ["O", 0.0157, 0.4063, 0.3082], ["O", 0.1474, 0.2412, 0.5189], ["Ta", 0.1119, 0.2263, 0.8295], ["O", 0.4984, 0.4959, 0.7915], ["B", 0.2382, 0.8646, 0.5847], ["O", 0.3933, 0.2905, 0.7015], ["O", 0.024, 0.1709, 0.4465], ["O", 0.0581, 0.5597, 0.6925], ["Ta", 0.3575, 0.2947, 0.5391], ["O", 0.4919, 0.893, 0.6615], ["O", 0.6381, 0.4251, 0.6477], ["B", 0.212, 0.4033, 0.7239], ["B", 0.5909, 0.5398, 0.8327], ["B", 0.254, 0.5091, 0.6419], ["O", 0.5481, 0.3256, 0.5505], ["O", 0.2648, 0.1571, 0.3246], ["O", 0.1854, 0.8355, 0.4839], ["O", 0.1515, 0.0164, 0.4236], ["O", 0.7276, 0.4775, 0.3535], ["O", 0.6874, 0.8889, 0.4486], ["O", 0.4943, 0.8777, 0.2851], ["Ta", 0.8287, 0.3478, 0.4599], ["B", 0.7747, 0.7592, 0.693], ["O", 0.6332, 0.9793, 0.5623], ["O", 0.3355, 0.3301, 0.4557], ["Ta", 0.2904, 0.1209, 0.659], ["O", 0.889, 0.1441, 0.6607], ["O", 0.2524, 0.9759, 0.6119], ["H", 0.4315, 0.9534, 0.2251], ["H", 0.0773, 0.6281, 0.2414], ["H", 0.1497, 0.6752, 0.1911], ["H", 0.7204, 0.1905, 0.2692], ["H", 0.7844, 0.6712, 0.8519], ["H", 0.4119, 0.6705, 0.8433], ["H", 0.6348, 0.6816, 0.9107], ["H", 0.4333, 0.4221, 0.8785]]}, "structure_after_r2scan": {"lattice_angstrom": [[10.97, 0.0, 0.0], [-5.485, 9.5, 0.0], [0.0, 0.0, 27.039]], "sites_fractional": [["W", 0.1898, 0.6242, 0.0649], ["S", 0.8581, 0.2934, 0.0058], ["S", 0.8562, 0.2903, 0.1221], ["W", 0.3572, 0.9583, 0.0643], ["S", 0.0238, 0.6247, 0.0068], ["S", 0.0231, 0.6247, 0.1229], ["W", 0.1903, 0.1249, 0.0638], ["S", 0.8585, 0.7909, 0.0064], ["S", 0.857, 0.7923, 0.1225], ["W", 0.3567, 0.4577, 0.0643], ["S", 0.0241, 0.1254, 0.0056], ["S", 0.024, 0.1249, 0.1218], ["W", 0.5221, 0.7902, 0.0641], ["S", 0.1904, 0.4587, 0.0063], ["S", 0.1899, 0.4568, 0.1226], ["W", 0.5237, 0.2917, 0.0637], ["S", 0.1902, 0.9575, 0.0061], ["S", 0.1905, 0.9587, 0.1219], ["W", 0.6905, 0.6252, 0.0643], ["S", 0.3568, 0.2918, 0.0059], ["S", 0.357, 0.2908, 0.1221], ["W", 0.858, 0.9581, 0.0637], ["S", 0.5227, 0.6237, 0.0063], ["S", 0.5233, 0.6247, 0.1224], ["W", 0.6905, 0.126, 0.0632], ["S", 0.3542, 0.7897, 0.007], ["S", 0.3572, 0.7919, 0.1227], ["W", 0.8567, 0.458, 0.0645], ["S", 0.5227, 0.1245, 0.0054], ["S", 0.5256, 0.1264, 0.1214], ["W", 0.0238, 0.7915, 0.0646], ["S", 0.6911, 0.4591, 0.0061], ["S", 0.6894, 0.4578, 0.1222], ["W", 0.0234, 0.2913, 0.064], ["S", 0.6895, 0.9572, 0.0059], ["S", 0.6905, 0.9587, 0.1213], ["O", 0.289, 0.5109, 0.6885], ["B", 0.8529, 0.8885, 0.2588], ["B", 0.7404, 0.8449, 0.4154], ["O", 0.0219, 0.4333, 0.4549], ["O", 0.7024, 0.2696, 0.2808], ["Ta", 0.3082, 0.0293, 0.4545], ["O", 0.9507, 0.0919, 0.8569], ["O", 0.6512, 0.6466, 0.7084], ["O", 0.3764, 0.996, 0.2157], ["O", 0.7293, 0.2574, 0.8008], ["Ta", 0.8346, 0.4156, 0.3206], ["O", 0.8402, 0.105, 0.764], ["O", 0.4806, 0.84, 0.3715], ["O", 0.8584, 0.8476, 0.4319], ["O", 0.3932, 0.0543, 0.6848], ["O", 0.7329, 0.1698, 0.4746], ["O", 0.1058, 0.072, 0.6744], ["O", 0.748, 0.1321, 0.9008], ["Ta", 0.5702, 0.4469, 0.7076], ["O", 0.4748, 0.7527, 0.5199], ["O", 0.0944, 0.1254, 0.7671], ["O", 0.6311, 0.7619, 0.6027], ["Ta", 0.5657, 0.7851, 0.3171], ["O", 0.7156, 0.8484, 0.2704], ["Ta", 0.12, 0.1436, 0.2712], ["O", 0.9284, 0.5988, 0.2854], ["B", 0.0665, 0.8016, 0.5166], ["O", 0.2002, 0.416, 0.3729], ["O", 0.1113, 0.4306, 0.6245], ["B", 0.3867, 0.9299, 0.6787], ["O", 0.8958, 0.7904, 0.264], ["Ta", 0.814, 0.1591, 0.8337], ["B", 0.282, 0.0029, 0.2457], ["O", 0.4157, 0.5103, 0.5324], ["O", 0.8182, 0.438, 0.5202], ["O", 0.724, 0.6231, 0.8179], ["B", 0.7409, 0.3186, 0.7567], ["O", 0.8164, 0.7563, 0.6444], ["O", 0.3707, 0.6156, 0.8137], ["O", 0.5332, 0.501, 0.8746], ["O", 0.4152, 0.605, 0.3046], ["Ta", 0.9314, 0.338, 0.6613], ["O", 0.1827, 0.3389, 0.2665], ["O", 0.2656, 0.3129, 0.8624], ["O", 0.7235, 0.4542, 0.4355], ["O", 0.5295, 0.4513, 0.397], ["B", 0.6622, 0.468, 0.3935], ["O", 0.2949, 0.5638, 0.4732], ["O", 0.3444, 0.6246, 0.6127], ["B", 0.3976, 0.6111, 0.5084], ["O", 0.9419, 0.0197, 0.2387], ["O", 0.2537, 0.4109, 0.7685], ["B", 0.9398, 0.7262, 0.2972], ["O", 0.2495, 0.9349, 0.2914], ["B", 0.1505, 0.6864, 0.6925], ["O", 0.8285, 0.337, 0.383], ["O", 0.0684, 0.3156, 0.7126], ["B", 0.3774, 0.5104, 0.7916], ["O", 0.0036, 0.0334, 0.327], ["O", 0.2971, 0.9475, 0.3836], ["O", 0.0022, 0.3295, 0.826], ["O", 0.7109, 0.7875, 0.91], ["O", 0.1744, 0.6294, 0.2415], ["Ta", 0.6503, 0.9229, 0.9], ["O", 0.2986, 0.2647, 0.601], ["Ta", 0.1681, 0.3873, 0.4427], ["O", 0.9766, 0.0098, 0.5018], ["O", 0.4687, 0.8375, 0.9084], ["Ta", 0.2017, 0.488, 0.3099], ["Ta", 0.1377, 0.9867, 0.3549], ["O", 0.669, 0.9538, 0.8318], ["O", 0.9394, 0.7798, 0.5001], ["O", 0.8392, 0.8858, 0.7165], ["B", 0.4319, 0.3357, 0.4224], ["B", 0.7255, 0.7155, 0.6055], ["Ta", 0.3381, 0.8465, 0.3349], ["O", 0.2573, 0.8092, 0.696], ["O", 0.6878, 0.7918, 0.3697], ["O", 0.0057, 0.7917, 0.3407], ["B", 0.0428, 0.1462, 0.4863], ["O", 0.2146, 0.0739, 0.2311], ["Ta", 0.7172, 0.4444, 0.5769], ["Ta", 0.9521, 0.0865, 0.7191], ["O", 0.3022, 0.1299, 0.51], ["Ta", 0.6053, 0.9741, 0.4911], ["O", 0.3328, 0.8475, 0.5768], ["Ta", 0.4847, 0.8124, 0.596], ["O", 0.4527, 0.982, 0.4682], ["O", 0.7346, 0.6239, 0.5721], ["O", 0.6588, 0.382, 0.7485], ["O", 0.8219, 0.3242, 0.7179], ["O", 0.8204, 0.3711, 0.6143], ["O", 0.0907, 0.7816, 0.5643], ["O", 0.4371, 0.2145, 0.424], ["O", 0.2065, 0.6588, 0.3377], ["B", 0.9252, 0.8823, 0.477], ["O", 0.0057, 0.4125, 0.3056], ["O", 0.1438, 0.2623, 0.5137], ["Ta", 0.1093, 0.2361, 0.8256], ["O", 0.493, 0.4911, 0.787], ["B", 0.2262, 0.8745, 0.5817], ["O", 0.3841, 0.3012, 0.6971], ["O", 0.0208, 0.1897, 0.4414], ["O", 0.0447, 0.5679, 0.6895], ["Ta", 0.3479, 0.3111, 0.5357], ["O", 0.4825, 0.9002, 0.6584], ["O", 0.6327, 0.4334, 0.646], ["B", 0.2029, 0.4117, 0.7221], ["B", 0.587, 0.538, 0.8286], ["B", 0.2445, 0.5174, 0.6403], ["O", 0.5382, 0.3388, 0.5482], ["O", 0.256, 0.1616, 0.3216], ["O", 0.1754, 0.8538, 0.4835], ["O", 0.1458, 0.0315, 0.4211], ["O", 0.726, 0.493, 0.3487], ["O", 0.6763, 0.8937, 0.447], ["O", 0.4746, 0.8785, 0.2831], ["Ta", 0.8252, 0.362, 0.4562], ["B", 0.7692, 0.7656, 0.6908], ["O", 0.6223, 0.9883, 0.5594], ["O", 0.3309, 0.3459, 0.4498], ["Ta", 0.281, 0.1338, 0.6538], ["O", 0.8796, 0.1499, 0.6588], ["O", 0.244, 0.9928, 0.6047], ["H", 0.419, 0.9455, 0.2307], ["H", 0.0834, 0.6192, 0.2517], ["H", 0.1795, 0.6456, 0.2062], ["H", 0.7133, 0.221, 0.253], ["H", 0.7813, 0.6653, 0.8467], ["H", 0.4429, 0.6822, 0.8356], ["H", 0.644, 0.6882, 0.9144], ["H", 0.4306, 0.4277, 0.8751]]}, "definitions": "The barrier for holes is the channel's valence edge less the insulator's, and that for electrons is the insulator's conduction edge less the channel's. By our own rule, the glass's valence edge passes over one filled level for every 20 anions, which in oxides usually puts it 0.2 to 0.7 eV under the highest, and with nitrogen can put it further. Its conduction edge passes over up to as many empty levels that are spread over fewer than ten atoms.", "run_times": ["r²SCAN and HSE06 on the channel in our DFT code, 2 runs (3 to 12 atoms): 22 to 28 s each on 16 vCPUs (AMD EPYC, Intel Xeon).", "melt, quench and vibrations of the glass with PET-MAD, 6 runs (108 atoms): 2,777 to 2,928 s each on 4 vCPUs (AMD EPYC).", "r²SCAN relaxation of the glass in our DFT code, 6 runs (108 atoms): 196 to 463 s each on 16 vCPUs (AMD EPYC).", "levels of the glass in our DFT code, once with HSE06 and twice with dielectric-dependent PBE0, 6 runs (108 atoms): 207 to 938 s each on 16 vCPUs (AMD EPYC).", "melt and quench of the film with PET-MAD, 16 runs (132 atoms): 1,993 to 2,353 s each on 4 vCPUs (AMD EPYC).", "relaxation of the sheet on the film with PET-MAD and D3, 16 runs (168 atoms): 502 to 789 s each on 4 vCPUs (AMD EPYC).", "r²SCAN+rVV10 relaxation of the stack in our DFT code, 16 runs (168 atoms): 70 to 147 s each on 16 vCPUs (AMD EPYC, Intel Xeon)."]}